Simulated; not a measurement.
{"formula": "NdCrAsO", "space_group": "P4/nmm", "property": "orbital make-up of the electronic states", "method": {"name": "r²SCAN, with Löwdin's projections of the states", "program": "our DFT code", "known_error": "In our tests on 61 crystals, our DFT code and VASP agreed within 0.05 eV on a centre and 1 point on a share nine times in ten, but another choice of orbitals often changes a share by 10 to 60% of itself, and typically moves a centre by 0.1 eV, or by 0.3 for an early metal's d and 0.7 for a metal's p."}, "notes": ["Our DFT code projects the states on free atoms' orbitals, made orthogonal by Löwdin's method, and our own script averages over energy, so counts and shares are approximate.", "A shell's centre is the mean energy of the middle 80% of its filled states, over all its element's atoms, and its marks are the means around their 10% and 90% points. Its count includes its share of the bonds, so a formally empty shell has one too.", "What a shell has below the lowest energy that is counted, as in the 2s bands of N, O and F, is left out, so its count can be short.", "Energies are from the Fermi level, and states are counted down to −12 eV, or −17 for As 4s. A shell may have gaps between its marks, so its centre is a mean and needn't be a level. Weight in a distant band can pull a mark far out, and the centre too.", "Densities of states are of both spins, and are converged to about 5%, except beside narrow peaks and in dips. Those at the Fermi level are averaged over about 0.1 eV, so beside a steep edge they take in its tail.", "The rest of the states lies in shells that aren't named, such as most elements' outer s, or in no orbital, as between the atoms. Most metals' empty p shells aren't projected on, so their neighbours' counts and shares take in part of that weight.", "The d shell of Nd is wide enough to take in part of the neighbours' states, so its weight in the filled states and at the Fermi level can be too high.", "The remaining notes are on the crystal's structure and ground state.", "Nd is calculated as trivalent, with its 4f electrons held in the core, so their moment and levels are left out. Its PAW file is pslibrary's, regenerated with an added f projector that was set by agreement with VASP.", "r²SCAN can give a metal moments that are too large, or that the real one lacks, and can choose the wrong order.", "r²SCAN puts the magnetic metals Cr, Fe and Co too low in energy beside many of their compounds, so this crystal's energy above the hull may be too high."], "structure": {"origin_choice": 2, "cell": {"a": 4.017, "c": 8.993}, "sites": [["Nd", "2c", 0.25, 0.25, 0.3676], ["Cr", "2a", 0.75, 0.25, 0], ["As", "2c", 0.25, 0.25, 0.8296], ["O", "2b", 0.75, 0.25, 0.5]], "relaxed_in": "r²SCAN", "starting_structure": "a measured one from the Crystallography Open Database"}, "values": {"filled_shells": {"Nd 5d": {"electrons_per_atom": 1.5, "centre_eV": -4.05, "lower_mark_eV": -6.2, "upper_mark_eV": -1.8}, "Cr 3d": {"electrons_per_atom": 5.0, "centre_eV": -1.95, "lower_mark_eV": -3.9, "upper_mark_eV": -0.5}, "As 4s": {"electrons_per_atom": 1.6, "centre_eV": -11.04, "lower_mark_eV": -11.5, "upper_mark_eV": -7.9}, "As 4p": {"electrons_per_atom": 4.0, "centre_eV": -2.96, "lower_mark_eV": -4.6, "upper_mark_eV": -0.9}, "O 2p": {"electrons_per_atom": 4.8, "centre_eV": -3.8, "lower_mark_eV": -4.8, "upper_mark_eV": -2.7}}, "states_at_the_fermi_level_per_eV_per_atom": 0.45, "mean_states_per_eV_per_atom_in_ranges_from_the_fermi_level": {"−1.5 to 0 eV": 0.53, "−0.3 to 0 eV": 0.43, "0 to 0.3 eV": 0.39, "0 to 1.5 eV": 0.18}, "shares_at_the_fermi_level_percent": {"Cr 3d": 61, "As 4p": 28, "Nd 5d": 4, "O 2p": 2, "As 4s": 1, "the rest": 4}, "states_at_the_fermi_level_per_eV_per_atom_of_its_element": {"Nd 5d": 0.08, "Cr 3d": 1.1, "As 4s": 0.015, "As 4p": 0.5, "O 2p": 0.034}}, "ground_state": {"method": "r²SCAN", "program": "our DFT code", "energy_above_hull_meV_per_atom": 16, "magnetic_order_without_4f_moments": "antiferromagnetic"}, "notes_on_the_results": {"notes": ["Within 1.5 eV of the Fermi level the density of states, per eV and atom and averaged over about 0.1 eV, is highest (0.94) at −1.25 eV. It stays above half of that from −1.78 to −1.12 eV, which reaches beyond those 1.5 eV. Unaveraged, it is under 0.002, as in a gap or a very light band, from about +0.97 to +1.47 eV."]}, "run_times": {"this_property": ["Our DFT code, r²SCAN single point with density of states (16 atoms, 243 k-points, 1,024-point k-mesh for the density of states, spin-polarised): 78 s on 16 vCPUs (AMD EPYC)."]}}